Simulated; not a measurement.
{"formula": "CoPtO2", "space_group": "R-3m", "property": "Bader charges", "method": {"name": "r²SCAN+U (U = 2.3 eV on Co), with Bader's analysis of the density", "program": "our DFT code", "known_error": "In our tests on over 100 crystals, our DFT code's and VASP's mean charges of an element differed by 0.01 e in the median, and by about 0.3 e at most, in perchlorates, where our DFT code's match a calculation with all the electrons."}, "notes": ["A Bader charge is not an oxidation state: in a salt it's usually smaller, and in an alloy it also counts how the atoms share the space.", "Our own script averages the atoms' charges, and gives any maximum of the density on a bond between two like atoms of a non-metal or metalloid to those atoms.", "Electrons between the atoms, as in an electride, count as an atom's unless the density has a maximum there.", "The values leave out spin–orbit coupling."], "caution": "The crystal's structure or ground state is in some doubt; see the notes after the results.", "values": {"mean_charges_e": {"Co": 1.49, "Pt": 0.49, "O": -0.99}, "mean_basin_volumes_Å3": {"Co": 7.0, "Pt": 16.3, "O": 8.9}}, "structure": {"cell": {"a": 2.825, "c": 17.808}, "sites": [["Co", "3a", 0, 0, 0], ["Pt", "3b", 0, 0, 0.5], ["O", "6c", 0, 0, 0.3879]], "relaxed_in": "r²SCAN+U (U = 2.3 eV on Co)", "starting_structure": "a calculated one from the Materials Project"}, "ground_state": {"method": "r²SCAN+U", "program": "our DFT code", "energy_above_hull_meV_per_atom": 0, "magnetic_order": "none"}, "notes_on_the_results": {"notes": ["The remaining notes are on the crystal's structure and ground state.", "The crystal comes out as a metal with its U, which suits insulators: a U favours moments, and an order of charges or orbitals that would open a gap can be missed."]}, "run_times": {"this_property": ["Our DFT code, r²SCAN+U single point with Bader charges (4 atoms, 6,272 k-points): 23 s on 4 vCPUs (AMD EPYC)."]}}